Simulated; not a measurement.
{"formula": "Tl3CuTe2Se6", "space_group": "C2/m", "property": "optical response and colour of a metal", "method": {"name": "r²SCAN+rVV10", "program": "dft", "known_error": "In our tests on 21 metals, its reflectance near 633 nm missed the measured one by 4 percentage points in the median, but by 19 to 28 in copper, TiN and AuAl₂, and in an earlier test by 38 in VN."}, "notes": ["The spectrum is that of independent particles, without local fields or spin–orbit coupling. The free electrons' damping isn't calculated, but taken as 0.1 eV. The transitions between bands are smeared by 0.1 eV, and their lifetimes, which would smooth peaks and dips, are left out.", "A reflectance is a flat surface's at normal incidence, and the colour is that of its mirror reflection in daylight. They and ε are means over polarisations. The film is free-standing and has that mean ε, and the sunlight is AM1.5G. The sphere is far smaller than the wavelength, and a value for a range is a mean over photon energy. The dip is the lowest clear local minimum from 390 to 750 nm, and its place is only rough.", "The remaining notes are on the crystal's structure and ground state.", "r²SCAN+rVV10 puts Cu's and Ag's filled d levels too high, so such a compound's gap is typically 0.6 to 1.1 eV too narrow, and can close."], "values": {"unscreened_plasma_energy_of_free_electrons_eV": null, "polarisation_of_plasmon_and_onset": "none, as they are those of the mean ε", "lowest_plasmon_eV": null, "interband_onset_eV": null, "reflectance_percent": {"450 nm": 60, "550 nm": 58, "633 nm": 59, "650 nm": 60}, "permittivity_at_633_nm": {"ε1": 0.23, "ε2": 29}, "dip_in_reflectance": {"wavelength_nm": 560, "reflectance_percent": 58}, "interband_ε2": {"0.5 eV": 22, "0.75 eV": 28, "1 eV": 39, "1.25 eV": 36, "1.5 eV": 41, "2 eV": 28, "3 eV": 17, "5 eV": 3.5}, "colour_CIELAB": {"L*": 81, "a*": 1, "b*": -1, "C*": 2}, "sunlight_absorbed_by_an_opaque_piece_percent": 40, "daylight_through_a_10_nm_film_percent": 16, "width_of_hyperbolic_range_eV": 0.0, "absorption_of_a_small_sphere_in_water_um2_per_um3": {"400 to 700 nm": 12, "700 to 1350 nm": 2.8}, "mean_interband_ε2_from_800_to_2500_nm": 34}, "structure": {"cell": {"a": 7.027, "b": 12.141, "c": 7.715, "beta": 107.57}, "sites": [["Tl", "2a", 0, 0, 0], ["Tl", "4g", 0, 0.3282, 0], ["Cu", "2d", 0, 0.5, 0.5], ["Te", "4h", 0, 0.1652, 0.5], ["Se", "4i", 0.2532, 0, 0.7021], ["Se", "8j", 0.2244, 0.3431, 0.7043]], "relaxed_in": "r²SCAN+rVV10", "starting_structure": "a calculated one from the Alexandria database"}, "ground_state": {"method": "r²SCAN+rVV10", "program": "dft", "energy_above_hull_meV_per_atom": 61, "magnetic_order": "none"}, "notes_on_the_results": {"notes": ["In this method it is a semimetal, whose few free carriers depend on how the Fermi level is smeared. Their plasma energy comes out about 0.8 eV (0.9 perpendicular to the bc plane, 0.8 along b and 0.7 along c), which is too rough to count as a value, and the plasmon gets none either.", "Up to 8 eV, the mean ε₂ of the transitions between bands has a local peak of 43 at 1.6 eV. It is already over 1 at 0.3 eV, the lowest energy that is looked at, so no onset is given.", "At 633 nm, by axis, ε is −2.0 + 25i at 22° from c, 0.94 + 32i along b and 1.8 + 30i at 39° from a.", "Between 0.5 and 5 eV, a small sphere of it in water absorbs with its most prominent peak at 4.96 eV, where its cross-section for each volume is 143 μm² per μm³ and ε is −2.7 + 3.1i for the polarisation that absorbs most. The sphere's plasmon needs ε₁ near −3.5 and a small ε₂.", "From 1.69 eV to 2.51 eV, ε₁ is negative for one polarisation and positive for another, and that is the widest of several such stretches. But to count as hyperbolic it has to be larger in size than ε₂ in both, and no such range is 0.05 eV wide. Within that stretch it comes nearest at 1.82 eV, where ε is −3.2 + 31i at 29° from c and 3.6 + 34i along b."]}, "run_times": {"this_property": ["r²SCAN+rVV10 single point with independent-particle optics (12 atoms, 192 k-points, 181 bands, k·p interpolation between the k-points): 75 s on 16 vCPUs (AMD EPYC)."]}}